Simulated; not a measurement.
{"step": "CO* → C* + O*", "covered_by": "CO*, 4 in the cell, or 3.0 a nm²", "face": "Mo₃Si(110)", "about": "Part of a network of reactions for the thermal atomic layer deposition of Mo3Si on itself. The slab was cut from the crystal at rev-vdW-DF2's lattice (a = 4.891 Å), and is 6.7 Å thick, with its lowest 44% of atoms held and Si outermost. In rev-vdW-DF2 it had the lowest surface energy of 15 endings of 5 low-index faces that aren't polar, each in its smallest cell, at chemical potentials midway between those of the film's equilibria with its two neighbouring solids. In rev-vdW-DF2's tests of this slab with Cl, CO and an adatom, a finer k-mesh than the energies' moved an energy of adsorption by up to 0.008 eV (0.5%), a wider cell (where the site was the same) by 0.005 eV (0.3%), and more held layers by 0.05 eV (3.1%), where the percentages are of those energies' mean size.", "method": "Plane-wave PAW DFT in our DFT code. rev-vdW-DF2 made the structures and vibrations, from starts that learned potentials proposed, and r²SCAN+rVV10, optB88-vdW and RPBE are single points on those structures. optB88-vdW is close kin to rev-vdW-DF2, so their agreement shows little. RPBE has no dispersion, so it binds large fragments too weakly, to the slab and to each other. A star marks what is adsorbed. Energies are electronic, with no zero-point energy unless they say so. PET-MAD ran with D3 dispersion. The slab is Mo48Si24, with its lowest 32 atoms held, in a cell of 1.35 nm² by 22.5 Å, with a dipole correction. Its k-mesh is 2×2 shifted for structures and 3×3 shifted for energies, which are extrapolated from a Gaussian smearing of 0.2 eV. Each energy had a search for lower electronic states. rev-vdW-DF2's also tested for a magnet, and the other methods have spin only where it found one. In a bond or a structure the slab's atoms are marked (s) and the layer's (l), and z is from the slab's highest atom under the layer alone. Atoms count as bonded within 1.22 times the sum of their covalent radii plus 0.1 Å, and hollows of different stacking aren't told apart. Wavenumbers are with the slab held still, so by the reduced mass the stretch of a bond to one of its atoms is too low, by up to about half where that atom is much the lighter. The layer is held still too, so the stretch of a heavy atom's bond to one of its light atoms can be several times too low. The layer's copies are spectators, and whatever the equation names is added to them. Every structure has that same count, which stay whole on the slab but are arranged anew, and its energy is taken against the layer alone, as its own search arranged it, which needn't be the lowest way. What is added can squeeze the spectators into the rest of a small cell, which can cost more than on a wide face at this coverage. Only a metal atom that is added, bare or in a complex, may bond to spectators, and not if one of its ligands is their like. Any other bond to one counts as another species, and so as another step. Whether such a layer would form, or last at a process's temperature, isn't tested here. Each reactant and product is at its lowest found, in a cell of its own with the whole layer.", "the_layer_alone_in_rev-vdW-DF2": {"copies_by_their_bonds": {"C to 1 Mo": 4}}, "search": "The learned potential PET-MAD began 18 scans and 40 guesses with the bonds half made, tried tops in 64 further arrangements of the spectators, and refined the lowest. DFT tried 3 of its lowest paths, and a lower one may exist. Moves between sites, of the spectators too, are taken to be faster than the step.", "known_errors": ["Against 15 barriers of small molecules on Ru, Rh, Ir and NiAl, derived from measurements (three are those of functionals that match molecular beams, one of them RPBE), the mean absolute error was 0.41 eV (46% of the mean size) in rev-vdW-DF2, 0.50 (55%) in r²SCAN+rVV10, 0.35 (39%) in optB88-vdW and 0.16 (18%) in RPBE. On average rev-vdW-DF2 put the 7 from the gas 0.56 eV (77%) too low, the 5 splittings on the surface 0.29 eV (31%) too low and the 3 recombinations 0.28 eV (22%) too high. In rev-vdW-DF2, 29 differences between them of over 0.2 eV (0.87 on average) were 58% off, and 86% had the right sign. So rev-vdW-DF2 missed our pass mark (0.2 eV and 25%, with differences under 50% off and 85% right in sign). RPBE met it. Trends between faces are barely tested. No measured case had a halogen, a precursor or a large ligand, or was on Mo or a silicide.", "That check is of clean faces. Among spectators only two values were checked, water's binding among O on Ru and CO's barrier to burning among O on Rh (with 0.44 of a layer, against the measured 0.5), and the mean absolute error was 0.18 eV (20% of the mean size) in rev-vdW-DF2, 0.33 (37%) in r²SCAN+rVV10, 0.18 (21%) in optB88-vdW and 0.27 (30%) in RPBE. These are too few for a pass.", "A lower arrangement may exist. A fragment that is no step's reactant has seldom had such a start.", "Of 161 random states and tops on covered faces, a search twice as long from another seed found one lower by over 0.1 eV for 29 (18%), by 1.12 eV at most, and only a higher one for 25. It found one for 1 of the 2 that had none.", "In 14 random cases with no spin in the narrower cells, VASP's r²SCAN+rVV10 gave the saddles' heights over their two ends within 0.008 eV of this program's on average (1.0% of their mean size), and 0.04 eV at worst."], "outcome": "The top is a saddle that was converged on DFT's forces, with a negative curvature along its mode. DFT relaxations from its two sides gave the structures before and after it. Those could stop at 0.05 eV/Å, so either may be a shelf and no true minimum.", "top_above_the_reactants_eV": {"covered": {"rev-vdW-DF2": 1.84, "r²SCAN+rVV10": 1.92, "optB88-vdW": 1.88, "RPBE": 2.04, "range": "0.20 eV, 10% of their mean size (0.08 eV without RPBE)"}, "clean": {"rev-vdW-DF2": 2.01, "r²SCAN+rVV10": 2.09, "optB88-vdW": 2.04, "RPBE": 2.32}}, "top_above_the_free_molecule_eV": {"covered": {"rev-vdW-DF2": 0.19, "r²SCAN+rVV10": 0.22, "optB88-vdW": 0.26, "RPBE": 0.83, "range": "0.64 eV, 171% of their mean size (0.07 eV without RPBE)", "signs": "agree"}, "clean": {"rev-vdW-DF2": 0.32, "r²SCAN+rVV10": 0.37, "optB88-vdW": 0.38, "RPBE": 1.02}}, "top_above_the_products_eV": {"covered": {"rev-vdW-DF2": 1.31, "r²SCAN+rVV10": 1.4, "optB88-vdW": 1.34, "RPBE": 1.25, "range": "0.15 eV, 11% of their mean size (0.09 eV without RPBE)"}, "clean": {"rev-vdW-DF2": 1.33, "r²SCAN+rVV10": 1.37, "optB88-vdW": 1.34, "RPBE": 1.26}}, "reaction_energy_eV": {"covered": {"rev-vdW-DF2": 0.53, "r²SCAN+rVV10": 0.52, "optB88-vdW": 0.55, "RPBE": 0.79, "range": "0.27 eV, 45% of their mean size (0.03 eV without RPBE)", "signs": "agree"}, "clean": {"rev-vdW-DF2": 0.68, "r²SCAN+rVV10": 0.72, "optB88-vdW": 0.7, "RPBE": 1.06}}, "rise_of_the_top_from_the_clean_face_eV": {"rev-vdW-DF2": -0.13, "r²SCAN+rVV10": -0.15, "optB88-vdW": -0.12, "RPBE": -0.2, "range": "0.08 eV, 53% of their mean size (0.03 eV without RPBE)", "signs": "agree"}, "rates": {"about": "By transition-state theory, at kT/h over the highest in free energy of the top and the two sides, with no tunnelling, diffusion or count of equivalent paths. Where two fragments meet, a constant is per site, and is to be multiplied by both coverages. The adsorbate's atoms vibrate harmonically on a rigid slab, with imaginary modes and those under 50 cm⁻¹ raised to that, which understates the entropy of what is loosely bound. They leave out the layer's own vibrations and the entropy of its arrangements.", "°C": [200, 300, 400], "forward": {"rev-vdW-DF2_zero_point_change_to_the_top_eV": -0.07, "rev-vdW-DF2_prefactor_over_the_top_at_300_°C_per_s": "7.2e+11", "log10_rate_constant_per_s": {"rev-vdW-DF2": [-7.0, -3.7, -1.4], "r²SCAN+rVV10": [-7.9, -4.5, -2.0], "optB88-vdW": [-7.5, -4.1, -1.7], "RPBE": [-9.2, -5.5, -2.9], "range": [2.2, 1.8, 1.5], "range_without_RPBE": [0.9, 0.8, 0.6]}}, "backward": {"rev-vdW-DF2_zero_point_change_to_the_top_eV": -0.02, "rev-vdW-DF2_prefactor_over_the_top_at_300_°C_per_s": "6.4e+12", "log10_rate_constant_per_s": {"rev-vdW-DF2": [-0.9, 1.5, 3.2], "r²SCAN+rVV10": [-1.9, 0.7, 2.5], "optB88-vdW": [-1.2, 1.2, 3.0], "RPBE": [-0.4, 2.0, 3.6], "range": [1.5, 1.3, 1.1], "range_without_RPBE": [1.0, 0.8, 0.7]}}, "from_the_gas": {"about": "Of an ideal gas that is trapped at every collision, and then either leaves or takes this step, on 15 sites a nm². It assumes a free way to where the path begins, which may be a ready hole in the layer, so the real chance may be orders of magnitude lower.", "collisions_per_site_and_s_at_10_Pa": [15000.0, 14000.0, 13000.0], "log10_chance_per_collision_if_the_way_in_is_free": {"rev-vdW-DF2": [-6.0, -5.6, -5.3], "r²SCAN+rVV10": [-6.4, -5.9, -5.6], "optB88-vdW": [-6.7, -6.2, -5.8], "RPBE": [-12.8, -11.2, -10.1], "range": [6.8, 5.6, 4.8], "range_without_RPBE": [0.7, 0.6, 0.5]}}}, "in_rev-vdW-DF2": {"apart": {"CO*": "C to 1 Mo", "C*": "C to 2 Mo and 2 Si", "O*": "O to 2 Mo and 1 Si"}, "along_the_path": {"before": {"eV_against_the_top_on_the_structures_mesh": -0.56, "parting_C1–O2_Å": 1.38, "bonded": "C to 2 Mo and 1 Si; O to 1 Mo and 1 Si"}, "top": {"eV_against_the_top_on_the_structures_mesh": 0.0, "parting_C1–O2_Å": 1.86, "bonded": "C to 2 Mo and 1 Si; O to 1 Mo and 1 Si"}, "after": {"eV_against_the_top_on_the_structures_mesh": -1.0, "parting_C1–O2_Å": 2.79, "bonded": "C to 2 Mo and 1 Si; O to 2 Mo and 1 Si"}}, "at_the_top": {"bonds_to_the_slab_Å": {"C1–Si(s)": [1.94], "C1–Mo(s)": [1.98, 2.1], "O2–Si(s)": [1.69], "O2–Mo(s)": [2.23]}, "bader_charge_e": -2.21, "bader_charges_e": {"C1": -1.03, "O2": -1.18}, "work_function_eV": {"the_layer_alone": 5.27, "with_it": 5.48}, "wavenumbers_cm-1": "409i 271 309 455 561 614", "to_the_nearest_spectators_Å": ["O2–C(l) 3.52", "C1–C(l) 3.63", "C1–C(l) 5.97"], "structure_Å": "C1 0.00 0.00 0.72; O2 -0.85 -1.59 1.18; Mo(s) -1.63 -0.42 -0.54; Mo(s) 1.50 -0.14 -0.57; Si(s) -0.13 1.82 0.05; Si(s) -0.02 -2.53 0.05; C(l) 2.31 -3.08 1.62; C(l) -2.46 2.53 1.58; C(l) 2.42 5.38 1.64"}}, "doubts": ["The barrier to getting through the layer from the gas has no estimate here, and may be what limits this step."], "run_times": ["a search for a fragment's layers with the learned potential PET-MAD (112 atoms): 2,717 s on 16 vCPUs (AMD EPYC).", "anneals by molecular dynamics, and relaxations with a learned potential, and not DFT (80 atoms): 145 s on one shared H100.", "relaxations with a learned potential, and not DFT (80 atoms): 2 s on one shared H100.", "rev-vdW-DF2 relaxation of a slab in our DFT code, 5 runs (80 atoms): 51 to 157 s each on 16 vCPUs (AMD EPYC).", "rev-vdW-DF2 single point on a slab in our DFT code, with a search for lower electronic states, 3 runs (80 to 82 atoms): 21 to 348 s each on 16 vCPUs (AMD EPYC).", "a search for a fragment's poses with the learned potential PET-MAD (74 atoms): 172 s on 16 vCPUs (AMD EPYC).", "a search for a step's saddles with the learned potential PET-MAD, 2 runs (74 to 82 atoms): 480 to 1,581 s each on 16 vCPUs (AMD EPYC, Intel Xeon).", "a search for a fragment's poses among spectators with the learned potential PET-MAD (82 atoms): 364 s on 16 vCPUs (Intel Xeon).", "rev-vdW-DF2 search for a saddle and its ends in our DFT code, with the learned potential PET-MAD choosing the steps (82 atoms): 545 s on 16 vCPUs (AMD EPYC).", "r²SCAN+rVV10 single point on a slab in our DFT code, with a search for lower electronic states, 2 runs (80 to 82 atoms): 186 to 187 s each on 16 vCPUs (AMD EPYC).", "optB88-vdW single point on a slab in our DFT code, with a search for lower electronic states, 2 runs (80 to 82 atoms): 60 to 62 s each on 16 vCPUs (AMD EPYC).", "RPBE single point on a slab in our DFT code, with a search for lower electronic states, 2 runs (80 to 82 atoms): 64 to 112 s each on 16 vCPUs (AMD EPYC, Intel Xeon).", "rev-vdW-DF2 force constants of an adsorbate by finite differences in our DFT code (82 atoms): 254 s on 16 vCPUs (Intel Xeon)."]}